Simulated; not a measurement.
{"formula": "V3(PO4)2", "space_group": "P-1", "property": "refractive index and optical absorption", "method": {"name": "r²SCAN+U by independent particles, moved to HSE06's gap, without excitons, local fields, phonons or spin–orbit coupling", "program": "dft", "known_error": "We have no test on magnets, and in our tests on 54 other crystals with direct gaps over 1.2 eV, it missed the refractive index measured below the gap by 3% on average."}, "notes": ["In a magnet one shift for all transitions is crude, and those within an ion's own shell, which colour many such crystals, are missing.", "The onsets share the error of HSE06's gap. In our tests on seven magnetic oxides of Ti or V, HSE06's gap was 0.9 to 2.2 eV wider than the measured one.", "The remaining notes are on the crystal's structure and ground state.", "In our tests on oxides, the gap in r²SCAN with a U missed measured ones by 0.5 eV on average, and was about as often too wide as too narrow.", "r²SCAN+U can choose the wrong magnetic order, or give one to a crystal that really has none."], "caution": "The crystal's structure or ground state is in some doubt; see the notes after the results.", "values": {"refractive_index_at_long_wavelengths": 1.77, "electronic_permittivity": 3.14, "refractive_index_at_589_nm": 1.8, "refractive_index_at_589_nm_by_polarisation": {"at 50° from c": 1.78, "at 17° from b": 1.8, "at 42° from c": 1.81}, "birefringence_at_long_wavelengths": 0.028, "birefringence_at_589_nm": 0.029, "abbe_number": 41, "onset_of_direct_absorption_at_1_per_μm_eV": 3.49, "onset_above_band_gap_eV": 0.23, "onset_of_direct_absorption_at_10_per_μm_eV": 5.58, "direct_absorption_at_589_nm_per_μm": 0, "efficiency_of_an_ideal_solar_cell_0.5_μm_thick_by_direct_absorption_percent": 1.1}, "structure": {"cell": {"a": 8.647, "b": 9.225, "c": 9.473, "alpha": 116.65, "beta": 92.74, "gamma": 113.2}, "sites": [["V", "2i", 0.0068, 0.2711, 0.0352], ["V", "2i", 0.0712, 0.3464, 0.3904], ["V", "2i", 0.1148, 0.1789, 0.6495], ["V", "2i", 0.3956, 0.4758, 0.2354], ["V", "2i", 0.4026, 0.7992, 0.8243], ["V", "2i", 0.4811, 0.1085, 0.6726], ["P", "2i", 0.1752, 0.6874, 0.4323], ["P", "2i", 0.2357, 0.0603, 0.8948], ["P", "2i", 0.2773, 0.562, 0.9467], ["P", "2i", 0.3161, 0.1722, 0.3999], ["O", "2i", 0.0054, 0.7018, 0.4233], ["O", "2i", 0.072, 0.8803, 0.8452], ["O", "2i", 0.1179, 0.3746, 0.8867], ["O", "2i", 0.1299, 0.0387, 0.3868], ["O", "2i", 0.1587, 0.5101, 0.2793], ["O", "2i", 0.191, 0.652, 0.5786], ["O", "2i", 0.2219, 0.2196, 0.0339], ["O", "2i", 0.2216, 0.7051, 0.9574], ["O", "2i", 0.2467, 0.0785, 0.7418], ["O", "2i", 0.307, 0.3228, 0.3729], ["O", "2i", 0.3272, 0.855, 0.4516], ["O", "2i", 0.3776, 0.5454, 0.8131], ["O", "2i", 0.3918, 0.6252, 0.1121], ["O", "2i", 0.4016, 0.0543, 0.9497], ["O", "2i", 0.4089, 0.0795, 0.2845], ["O", "2i", 0.4154, 0.2602, 0.5823]], "relaxed_in": "r²SCAN+U (U = 1 eV on V)", "starting_structure": "a calculated one from the Materials Project"}, "ground_state": {"method": "r²SCAN+U", "program": "dft", "energy_above_hull_meV_per_atom": 49, "magnetic_order": "antiferromagnetic"}, "notes_on_the_results": {"notes": ["Every transition is moved up by 1.10 eV, which makes the least direct gap 3.27 eV, as in HSE06. That is also its band gap, to within 0.02 eV.", "The transition across r²SCAN+U's least direct gap is forbidden or nearly so: its Kane energy 2|p|²/m is under 0.01 eV. No transition at that point up to 3.0 eV higher has a mean Kane energy of 1 eV.", "Some polarisation reaches 1 per μm at 3.37 eV, and each has done so by 4.02 eV. But they don't all reach it at once until 4.40 eV.", "Up to 10 eV, the mean ε₂, smoothed by 0.1 eV, has a peak of 1.1 at 6.0 eV.", "The remaining notes are on the crystal's structure and ground state.", "Another structure of this formula, one from the Materials Project in space group P2_1/c, lies 26 meV per atom below the crystal."]}, "run_times": {"this_property": ["HSE06 single point (104 atoms, 4 k-points, spin-polarised): 63 s on 32 vCPUs (AMD EPYC).", "r²SCAN+U single point with independent-particle optics (104 atoms, 40 k-points, 780 bands, k·p interpolation between the k-points, spin-polarised): 8.2 min on 16 vCPUs (AMD EPYC).", "r²SCAN+U single point with independent-particle optics (104 atoms, 40 k-points, 1 k-point for the optics, 258 empty bands, spin-polarised): 8.3 min on 32 vCPUs (AMD EPYC).", "Together these used 7.2 vCPU-hours."]}}